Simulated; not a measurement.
{"formula": "Ta3Co5B2", "space_group": "P4/mbm", "property": "phonon spectrum", "method": {"name": "harmonic phonons by finite displacements in r²SCAN", "program": "The DFT code for the forces and phonopy 4.13 for the interpolation, with our own scripts for the force constants and sums", "known_error": "In our tests on crystals that r²SCAN makes magnetic metals, the highest optical frequency at Γ, without any longitudinal shift, was typically 4% from the measured one and at worst 19% (12 crystals), but it gave a stable ferromagnet (hcp Co) a large imaginary mode in two programs."}, "notes": ["The force constants are from frozen waves at 6 distinct wavevectors, on a superlattice that is at least 11 Å across.", "The k-mesh stands for a supercell 42 Å across, and not the 48 or more that we aim at in a metal, to keep within our limits on one calculation's memory and time.", "In its magnetic state the force constants repeat in a cell 2 times the primitive one, in which modes are counted.", "The electrons are smeared by 0.15 eV, which weakens any anomaly that comes from the Fermi surface.", "The modes are counted in a larger cell than the crystal's primitive one, and each wave holds several of the crystal's own. So Γ, the zone's boundary and a wave that doubles the cell are here the larger cell's, and no frequency counts as the crystal's value at one of those.", "The sums over the modes are given whether or not the crystal survives to each temperature, and leave out anharmonicity, thermal expansion, the electrons' part and the spins' part.", "The k-points can move a metal's low modes far: in our tests a denser mesh raised one by half in one metal, and made a large imaginary one real in another.", "The spectrum is that of this magnetic state, and weak moments that the real metal lacks could hide an instability.", "An instability that the Fermi surface causes between the calculated wavevectors could be missed, as could a weak one to a uniform strain.", "The Debye temperature is that of a Debye spectrum with the same mean frequency, and can lie far from the usual one, which rests on the sound waves.", "Wavevectors q are in the reciprocal axes of the conventional cell.", "The values leave out spin–orbit coupling.", "The remaining notes are on the crystal's structure and ground state.", "r²SCAN puts the magnetic metals Cr, Fe and Co too low in energy beside many of their compounds, so one that has been made can seem unstable, most of all where that element is among its competing phases.", "r²SCAN can give a metal moments that are too large, or that the real one lacks, and can choose the wrong order."], "caution": "Some of these results are doubtful; see the notes after them.", "structure": {"cell": {"a": 8.777, "c": 2.987}, "sites": [["Ta", "2a", 0, 0, 0], ["Ta", "4g", 0.1758, 0.6758, 0], ["Co", "2c", 0, 0.5, 0.5], ["Co", "8j", 0.0682, 0.2226, 0.5], ["B", "4g", 0.3819, 0.8819, 0]], "relaxed_in": "r²SCAN", "starting_structure": "a calculated one from the Materials Project"}, "values": {"has_imaginary_modes": false, "highest_frequency_cm-1": 626, "dispersion_in_the_larger_cell_cm-1": {"(ζ, 0, 0)": {"ζ = 0": [0, 0, 0, 77, 77, 85, 95, 98, 109, 109, 109, 109, 110, 115, 115, 116, 119, 120, 126, 126, 127, 128, 128, "…", 560, 571, 571, 599, 599, 614, 626], "ζ = 1/4*": [31, 36, 53, 73, 78, 83, 90, 94, 94, 110, 110, 110, 111, 112, 112, "…", 560, 571, 571, 599, 599, 616, 624], "ζ = 1/2": [59, 59, 69, 69, 73, 73, 94, 94, 101, 101, 106, 106, 112, 112, 113, 113, 120, 120, 124, 124, 128, 128, 133, 133, 140, 140, 140, 140, 145, 145, "…", 542, 542, 559, 559, 571, 571, 599, 599, 620, 620]}, "(ζ, ζ, 0)": {"ζ = 0": [0, 0, 0, 77, 77, 85, 95, 98, 109, 109, 109, 109, 110, 115, 115, 116, 119, 120, 126, 126, 127, 128, 128, "…", 560, 571, 571, 599, 599, 614, 626], "ζ = 1/4*": [42, 50, 71, 75, 78, 82, 84, 95, 96, 96, 100, 105, 111, 111, 118, "…", 571, 598, 599, 617, 623], "ζ = 1/2": [71, 71, 78, 78, 82, 82, 82, 82, 88, 88, 93, 93, 119, 119, 122, 122, 126, 126, 129, 129, 131, 131, 135, 135, 141, 141, 142, 142, 144, 144, "…", 538, 538, 559, 559, 571, 571, 597, 597, 620, 620]}, "(0, 0, ζ)": {"ζ = 0": [0, 0, 0, 77, 77, 85, 95, 98, 109, 109, 109, 109, 110, 115, 115, 116, 119, 120, 126, 126, 127, 128, 128, "…", 560, 571, 571, 599, 599, 614, 626], "ζ = 1/8*": [52, 52, 75, 96, 96, 96, 101, 107, 107, 110, 110, 113, 113, 114, 114, 118, 120, 126, 126, 127, 130, 130, 130, "…", 573, 576, 576, 596, 596, 609, 620], "ζ = 1/4": [93, 93, 94, 94, 102, 111, 111, 115, 117, 117, 118, 118, 120, 121, 121, 121, 122, 122, 123, 125, 133, 133, "…", 585, 593, 593, 597, 599, 604]}}, "density_of_states": {"bin_width_cm-1": 40, "percent_of_modes": [0, 2, 11, 16, 19, 16, 7, 7, 3, 0, 0, 4, 8, 2, 5, 2]}, "mean_frequency_cm-1": 256, "mean_frequency_by_element_cm-1": {"Ta": 143, "Co": 224, "B": 505}, "debye_temperature_of_the_mean_frequency_K": 491, "widest_gap_cm-1": 106, "branch_groups": [{"branches": 92, "range_cm-1": [0, 308], "kinetic_energy_percent": {"Co": 60, "Ta": 39}}, {"branches": 2, "range_cm-1": [329, 335], "kinetic_energy_percent": {"Co": 93}}, {"branches": 2, "range_cm-1": [343, 349], "kinetic_energy_percent": {"Co": 94}}, {"branches": 4, "range_cm-1": [455, 467], "kinetic_energy_percent": {"B": 93}}, {"branches": 12, "range_cm-1": [479, 548], "kinetic_energy_percent": {"B": 93}}, {"branches": 8, "range_cm-1": [558, 626], "kinetic_energy_percent": {"B": 96}}], "zero_point_energy_meV_per_atom": 47.6, "vibrational_free_energy_meV_per_atom": {"50 K": 47, "100 K": 45, "200 K": 33, "298 K": 11, "600 K": -96, "1000 K": -296}, "vibrational_entropy_J_per_K_mol_atoms": {"50 K": 1.5, "100 K": 6.8, "200 K": 17.4, "298 K": 25.4, "600 K": 41.5, "1000 K": 53.9}, "isochoric_heat_capacity_J_per_K_mol_atoms": {"50 K": 4.0, "100 K": 11.5, "200 K": 18.7, "298 K": 21.5, "600 K": 24.0, "1000 K": 24.6}, "isochoric_specific_heat_at_298_K_J_per_g_K": 0.25, "mean_on_site_force_constant_N_per_m": {"Ta": 240, "Co": 195, "B": 168}, "rms_displacement_along_one_axis_at_298_K_Å": {"Ta": 0.053, "Co": 0.063, "B": 0.073}, "rms_displacement_along_one_axis_at_0_K_Å": {"Ta": 0.027, "Co": 0.038, "B": 0.058}, "rms_displacement_by_axis_at_298_K_Å": {"Ta": {"c": 0.051, "perpendicular to c": 0.054}, "Co": {"c": 0.074, "perpendicular to c": 0.057}, "B": {"c": 0.064, "perpendicular to c": 0.078}}}, "ground_state": {"method": "r²SCAN", "program": "dft", "energy_above_hull_meV_per_atom": 39, "magnetic_order": "antiferromagnetic"}, "notes_on_the_results": {"notes": ["At Γ the optical modes are at 77 (×2), 85, 95, 98, 109 (×2), 109 (×2), 110, 115 (×2), 116, 119, 120, 126 (×2), 127, 128 (×2), 137, 140, 141 (×2), 145, 147, 149, 158, 160 (×2), 167, 168, 169, 169 (×2), 175, 176, 184, 184 (×2), 186, 186 (×2), 188 (×2), 191 (×2), 194, 196, 197 (×2), 197 (×2), 198, 198, 200, 203, 204 (×2), 208 (×2), 208, 209, 209, 213, 219, 220 (×2), 222 (×2), 224, 235, 241, 242, 251, 255, 261 (×2), 262 (×2), 277, 280, 289 (×2), 291, 300, 303 (×2), 304, 329 (×2), 347 (×2), 463 (×2), 464, 465, 480 (×2), 486 (×2), 501, 504, 504, 506 (×2), 510, 541, 548, 558, 560, 571 (×2), 599 (×2), 614 and 626 cm⁻¹.", "On the zone's boundary, where a wave doubles the cell, the lowest mode at each point is 59 cm⁻¹ at q = (1/2, 0, 0), 71 cm⁻¹ at q = (1/2, 1/2, 0), 88 cm⁻¹ at q = (1/2, 0, 1/4), 93 cm⁻¹ at q = (0, 0, 1/4) and 93 cm⁻¹ at q = (1/2, 1/2, 1/4). The softest has 67% of its kinetic energy on Ta and 31% on Co, and moves the atoms mostly perpendicular to c. Ta moves furthest.", "It's calculated as a metal, without LO–TO splitting, so if the real crystal has a gap, the top of each band of modes may be too low.", "The forces are those of its calculated antiferromagnetic order at 0 K.", "The dispersion's lines are in the reciprocal axes of the conventional cell, and run from Γ up to the wave that doubles the cell in which modes are counted, so each point also has the modes that are folded onto it. A point with * is interpolated, which is least sure for the lowest branches, and can make a real mode imaginary. Only the lowest and the highest modes are listed, and … stands for the rest.", "The remaining notes are on the crystal's structure and ground state.", "In its magnetic order, a distortion shifts atoms by up to 0.03 Å, which is averaged out in the structure that is given."]}, "run_times": {"this_property": ["r²SCAN single point, 30 runs (80 atoms, 64 k-points, spin-polarised): 2.8 to 21 min each on 16 vCPUs (Intel Xeon), summing to 7.3 h.", "r²SCAN single point, 52 runs (160 atoms, 32 k-points, spin-polarised): 6.8 to 33 min each on 32 vCPUs, summing to 17 h.", "phonopy, phonon spectrum and thermal properties from given force constants (40 atoms): 3 s on 4 vCPUs (AMD EPYC).", "phonopy, phonon density of states from given force constants (40 atoms): 2 s on 4 vCPUs (AMD EPYC).", "phonopy, phonon dispersion from given force constants (40 atoms): 2 s on 4 vCPUs (AMD EPYC).", "Together these used 647 vCPU-hours."]}}